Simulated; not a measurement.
{"formula": "Cs3AgMg2Cl8", "space_group": "P-3m1", "property": "spin–orbit splittings at the band edges", "method": {"name": "r²SCAN with spin–orbit coupling", "program": "dft", "known_error": "In our tests on 11 semiconductors with no atom heavier than tellurium, r²SCAN's split-off energies were typically 5% under the measured ones (in Carrier and Wei, arXiv:cond-mat/0403409), while its gaps are usually too narrow, and its spin splittings have had only one test against measurement (Sakano et al., arXiv:1205.3005)."}, "notes": ["The bands, and so the gap, were made self-consistent with spin–orbit coupling, with no atom moved.", "The crystal has an inversion, which with time reversal keeps every level twofold, so no band's spins are split.", "The remaining notes are on the crystal's structure and ground state.", "r²SCAN+rVV10 puts Cu's and Ag's filled d levels too high, so such a compound's gap is typically 1 to 2 eV too narrow, and can close."], "structure": {"cell": {"a": 7.236, "c": 9.545}, "sites": [["Cs", "1a", 0, 0, 0], ["Cs", "2d", "1/3", "2/3", 0.3767], ["Ag", "1b", 0, 0, 0.5], ["Mg", "2d", "1/3", "2/3", 0.7918], ["Cl", "2d", "1/3", "2/3", 0.0306], ["Cl", "6i", 0.1648, 0.8352, 0.6864]], "relaxed_in": "r²SCAN+rVV10", "starting_structure": "a calculated one from the Alexandria database"}, "values": {"r²SCAN_gap_without_the_coupling_eV": 4.27, "r²SCAN_gap_with_the_coupling_eV": 4.23, "valence_top_at": "A", "conduction_bottom_at": "Γ", "valence_spin_splitting_meV": 0, "valence_spin_splitting_coefficient_α_eV_Å": 0, "conduction_spin_splitting_meV": 0, "conduction_spin_splitting_coefficient_α_eV_Å": 0}, "ground_state": {"method": "r²SCAN+rVV10", "program": "dft", "energy_above_hull_meV_per_atom": 59, "magnetic_order": "none"}, "notes_on_the_results": {"notes": ["Without the coupling, neither edge is a threefold level that lies clear of the other bands, so no split-off energy is given."]}, "run_times": {"this_property": ["r²SCAN single point, 2 runs (14 atoms): 12 s (36 k-points) and 35 s (100 k-points) on 4 vCPUs (Intel Xeon).", "r²SCAN single point with band energies, 2 runs (14 atoms, 36 k-points): 8 s (bands at 11 k-points) and 30 s (bands at 24 k-points) on 4 vCPUs.", "r²SCAN+SOC single point with band energies (14 atoms, 36 k-points, with a search for the band edges over many further k-points): 23 s on 16 vCPUs (Intel Xeon).", "Together these used 12 vCPU-minutes."]}}